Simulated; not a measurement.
{"formula": "NpHf2Se6", "space_group": "C2/m", "property": "Mössbauer parameters", "of": {"nucleus": "237Np"}, "method": {"name": "r²SCAN+rVV10", "program": "dft", "known_error": "In our tests its isomer shifts missed 6 measured ones by 6 mm/s on average, of a range of 92."}, "notes": ["The parameters are for atoms at rest. They are calculated with harder PAW data than usual. Velocities are for the γ ray of 59.54 keV. The coupling is eQVzz, for the ground level's tabulated quadrupole moment Q of +3886 mb (Stone, IAEA, INDC(NDS)-0833, 2021).", "The isomer shift is against NpAl₂, from the density at the nucleus by a straight line that is fitted to the measured shifts of 6 sites. So few sites, of which only one is in a metal, make the known error itself unsure. The one of Np(VI) was missed by 16 mm/s when it was left out of the fit. We haven't compared this nucleus's calculated couplings with measured ones.", "Spin–orbit coupling is left out, which can move the gradients at and beside Np and Hf. In our tests it moved some heavy elements' by next to nothing, and Bi's in Bi₂Se₃ by over half.", "The gradients are those of the magnetic state, whose order, uneven filling of the orbitals or slight distortion can give a site a gradient or an asymmetry that the structure's symmetry forbids.", "The remaining notes are on the crystal's structure and ground state.", "A partly filled 5f shell has several states in r²SCAN, and a calculation can end in one that is up to 0.1 eV per atom above the lowest, with another gap and another ranking of the magnetic orders.", "The ground state's moments on neptunium are the spins alone, without the orbital moments that spin–orbit coupling brings. The real moments on neptunium, and their order, may be quite different, or they may vanish.", "r²SCAN puts the filled 5f levels of neptunium too high and the empty ones too low, so the real gap may be much wider than r²SCAN's.", "r²SCAN+rVV10 can choose the wrong magnetic order, or give one to a crystal that really has none."], "structure": {"cell": {"a": 16.806, "b": 3.871, "c": 7.763, "beta": 102.48}, "sites": [["Np", "2a", 0, 0, 0], ["Hf", "4i", 0.3295, 0, 0.6585], ["Se", "4i", 0.1717, 0, 0.1021], ["Se", "4i", 0.1677, 0, 0.5815], ["Se", "4i", 0.4919, 0, 0.7348]], "relaxed_in": "r²SCAN+rVV10", "starting_structure": "a calculated one from the Alexandria database"}, "values": {"sites": {"Np": {"isomer_shift_mm_per_s": -1, "quadrupole_coupling_mm_per_s": null}}}, "ground_state": {"method": "r²SCAN+rVV10", "program": "dft", "energy_above_hull_meV_per_atom": 63, "magnetic_order": "antiferromagnetic"}, "notes_on_the_results": {"notes": ["At Np the calculation gives a quadrupole coupling eQVzz of +28.03 mm/s, from Vzz = +14.3 at 68° to its shortest bond (to Se) and η = 0.66, with Vzz in 10²¹ V/m².", "No quadrupole coupling is given as a value, since the f shell may be partly filled, and this calculation can't be relied on for which of its orbitals are filled.", "No hyperfine field is given, since at Np it usually comes mostly from the 5f electrons' orbital moment, which needs spin–orbit coupling."]}, "run_times": {"this_property": ["r²SCAN+rVV10 single point with electric field gradients, with its SCF unconverged (18 atoms, 96 k-points, spin-polarised, 800 eV cutoff): 31 min on 16 vCPUs (Intel Xeon).", "r²SCAN+rVV10 single point with electric field gradients (18 atoms, 96 k-points, spin-polarised, 800 eV cutoff): 27 min on 32 vCPUs (Intel Xeon).", "Together these used 23 vCPU-hours."]}}